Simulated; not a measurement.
{"formula": "K9Fe2S7", "space_group": "P2_13", "property": "electric field gradients and quadrupole couplings", "method": {"name": "r²SCAN+rVV10", "program": "dft", "known_error": "In our tests on 74 crystals, none a known magnet or with a U, 83 quadrupole couplings lay typically 10% from the measured ones, but small ones can be far off, and in four salts with nearly degenerate d orbitals Fe's Mössbauer splittings were mostly 1.6 to 3 times too large."}, "notes": ["The gradients are for atoms at rest. Vzz is the tensor's principal value of largest size. A coupling is the size of eQVzz/h, for the isotope's tabulated quadrupole moment Q (Stone, IAEA, INDC(NDS)-0833, 2021). A site's number counts its element's sites in the structure's order.", "The gradients are those of the magnetic state, whose order, uneven filling of the orbitals or slight distortion can give a site a gradient or an asymmetry that the structure's symmetry forbids. Where it makes a site's atoms differ, the largest is given. An NQR line leaves out the hyperfine field of that order, which would split it.", "The remaining notes are on the crystal's structure and ground state.", "Without a U, the gap in r²SCAN+rVV10 of a compound with moments on an open d shell can be several times too narrow.", "r²SCAN+rVV10 can choose the wrong magnetic order, or give one to a crystal that really has none."], "structure": {"cell": {"a": 12.547}, "sites": [["K", "4a", 0.0099, 0.0099, 0.0099], ["K", "4a", 0.1917, 0.1917, 0.1917], ["K", "4a", 0.8331, 0.8331, 0.8331], ["K", "12b", 0.0437, 0.7925, 0.5724], ["K", "12b", 0.0508, 0.7491, 0.0825], ["Fe", "4a", 0.3502, 0.3502, 0.3502], ["Fe", "4a", 0.6785, 0.6785, 0.6785], ["S", "4a", 0.4581, 0.4581, 0.4581], ["S", "12b", 0.0599, 0.6893, 0.3253], ["S", "12b", 0.0827, 0.819, 0.8366]], "relaxed_in": "r²SCAN+rVV10", "starting_structure": "a calculated one from the Materials Project"}, "values": {"sites": {"K1": {"Vzz_1e21_V_per_m2": -1.2, "asymmetry": 0.0, "Vzz_axis": "along ⟨111⟩", "isotope": "39K", "quadrupole_coupling_size_MHz": 1.76, "highest_NQR_line_MHz": 0.878}, "K2": {"Vzz_1e21_V_per_m2": -2.0, "asymmetry": 0.0, "Vzz_axis": "along ⟨111⟩ (towards a neighbouring Fe)", "isotope": "39K", "quadrupole_coupling_size_MHz": 2.91, "highest_NQR_line_MHz": 1.46}, "K3": {"Vzz_1e21_V_per_m2": -0.57, "asymmetry": 0.02, "Vzz_axis": "along ⟨111⟩ (towards a neighbouring Fe)", "isotope": "39K", "quadrupole_coupling_size_MHz": 0.837, "highest_NQR_line_MHz": 0.418}, "K4": {"Vzz_1e21_V_per_m2": 1.27, "asymmetry": 0.43, "Vzz_axis": "towards a neighbouring S", "isotope": "39K", "quadrupole_coupling_size_MHz": 1.85, "highest_NQR_line_MHz": 0.952}, "K5": {"Vzz_1e21_V_per_m2": -2.78, "asymmetry": 0.45, "Vzz_axis": "at 32° to its shortest bond (to S)", "isotope": "39K", "quadrupole_coupling_size_MHz": 4.06, "highest_NQR_line_MHz": 2.1}, "Fe1": {"Vzz_1e21_V_per_m2": 0.196, "asymmetry": 0.26}, "Fe2": {"Vzz_1e21_V_per_m2": 3.02, "asymmetry": 0.01}, "S1": {"Vzz_1e21_V_per_m2": 5.1, "asymmetry": 0.01, "isotope": "33S", "quadrupole_coupling_size_MHz": 8.56, "highest_NQR_line_MHz": 4.28}, "S2": {"Vzz_1e21_V_per_m2": -2.64, "asymmetry": 0.33, "isotope": "33S", "quadrupole_coupling_size_MHz": 4.43, "highest_NQR_line_MHz": 2.25}, "S3": {"Vzz_1e21_V_per_m2": 3.27, "asymmetry": 0.21, "isotope": "33S", "quadrupole_coupling_size_MHz": 5.49, "highest_NQR_line_MHz": 2.76}}}, "ground_state": {"method": "r²SCAN+rVV10", "program": "dft", "energy_above_hull_meV_per_atom": 0, "magnetic_order": "antiferromagnetic"}, "run_times": {"this_property": ["r²SCAN+rVV10 single point with electric field gradients (72 atoms, 3×3×3 k-mesh, spin-polarised): 9.0 min on 16 vCPUs (Intel Xeon)."]}}